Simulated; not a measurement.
{"formula": "CoAuTe4", "space_group": "P2/m", "property": "magnetocrystalline anisotropy and orbital moments", "method": {"name": "r²SCAN with spin–orbit coupling, in the projected form, by second variation, summed by tetrahedra", "program": "dft", "known_error": "On 20 ferromagnetic metals in our tests, given their measured structures and orders, it had the measured easy direction for 16 and the anisotropy constant within a factor of two for 10, but another order can reverse its sign. r²SCAN has no unique form for spins that can tilt. On 60 random magnets with small cells, in the DFT code but with smearing, older PAW data and coarser k-meshes, the spin–orbit part in its multicollinear form, which we trust less, differed from the projected form's by a median of 21%, and had the other sign for 6. In the projected form, second variation came within 10% of self-consistent runs for 56 of the 58 of those that had both."}, "notes": ["The anisotropy is for 0 K, and includes the dipolar energy. We haven't tested the orbital moments against measurements.", "An element's sites are numbered as they come in the structure."], "caution": "Some of these results are doubtful; see the notes after them.", "values": {"anisotropy_constant_MJ_per_m3": 0.018, "anisotropy_energy_meV_per_magnetic_atom": 0.017, "easy_axis": "b", "hard_axis": "[1 0 −0.70]", "direction_is_clear_of_the_k_point_error": false, "orbital_moments_μB": {"spins along b": {"Co": 0.018, "Te2": 0.003}, "spins along [403]": {"Co": 0.014, "Te2": 0.004}}}, "structure": {"cell": {"a": 5.26, "b": 3.948, "c": 7.31, "beta": 89.02}, "sites": [["Co", "1a", 0, 0, 0], ["Au", "1f", 0, 0.5, 0.5], ["Te", "2m", 0.2282, 0, 0.6883], ["Te", "2n", 0.2747, 0.5, 0.1158]], "relaxed_in": "r²SCAN+rVV10", "starting_structure": "a calculated one, made by putting other elements into a structure from the Materials Project or the Crystallography Open Database and relaxing it with the learned potential PET-OMat"}, "ground_state": {"method": "r²SCAN+rVV10", "program": "dft", "energy_above_hull_meV_per_atom": 6, "magnetic_order": "ferromagnetic"}, "notes_on_the_results": {"notes": ["Spin–orbit coupling is added to the collinear state by second variation. In r²SCAN the spin moments within atomic spheres are Co 0.25 μB.", "The easiest direction comes out as b. Spins along [403] cost 0.0169 meV per magnetic atom more, and along [1 0 −0.70], the hardest, 0.1267. The barrier between the first two is K = 0.0178 MJ/m³, to within about 0.0105 from the k-points and how they are summed. K is too near its error, so which direction is easier isn't settled.", "In meV per magnetic atom, the energy along [403] less that along b is made of +0.0001 from spin–orbit coupling in second variation with smearing, +0.0167 from removing the smearing and +0.0000 from the dipolar fields between the atoms (without a sample's shape). Half the change in each element's spin–orbit energy is Co −0.0083, Au −0.0119, Te +0.0269. That splits what two elements cause together equally between them, and would add up to the first part if second order were exact. Here the shares add up to +0.0066, which is far from it, so they are at best a rough guide to which element causes the anisotropy.", "Orbital moments are means over a site's atoms, projected on orthogonalised (Löwdin) atomic orbitals, in second variation, and positive where parallel to the atom's spin.", "The elements' parts nearly cancel, so second variation may be far off a self-consistent result.", "The dipolar part is summed over the spin density of the run without spin–orbit coupling. It leaves out each atom's field on itself, taking an atom to be all the points that lie nearest to it.", "In its projected form, r²SCAN sees the spin density only along the direction that is being tested, so a tilt of the spins away from that direction has no exchange field.", "The finest k-mesh has 2,016 points. The directions' energies are summed on it by tetrahedra, which have no smearing but converge more slowly with the k-mesh. The density, the spin and orbital moments and the elements' shares have a Gaussian smearing of 0.1 eV. The PAW data and the cutoff, of 561 eV, are the defaults of the DFT code.", "The remaining notes are on the crystal's structure and ground state.", "DFT often gives a metal weak moments that the real one lacks, so this one's may not be real."]}, "run_times": {"this_property": ["r²SCAN single point (6 atoms, 252 k-points, spin-polarised): 30 s on 4 vCPUs (Intel Xeon).", "NumPy and SciPy, dipolar sum over the spin density: 3 s on 4 vCPUs (Intel Xeon).", "r²SCAN single point with force-theorem magnetic anisotropy, continued from the converged state (6 atoms, 252 k-points, 2,016-point k-mesh for the non-self-consistent bands, spin-polarised): 3.0 min on 4 vCPUs (Intel Xeon).", "Together these used 14 vCPU-minutes."]}}